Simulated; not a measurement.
{"formula": "Mg3TiAu4", "space_group": "Pmmm", "property": "magnetic ground state among collinear orders", "method": {"name": "r²SCAN", "program": "dft", "known_error": "On metals with no moment on V to Ni or in an f shell in our tests, it told rightly whether a magnet has a net moment or is an antiferromagnet in 4 of 7, gave moments to 7 of 18 that have no magnetic order, and made weak magnets' moments several times too large. Its competing phases and elements may have used any of our builds. Put on one zero, their energies agreed within 0.13 meV per atom in nine of ten, but about one magnetic run in fifty ended in another state."}, "notes": ["The moments are spins alone, and a site's is that within a sphere whose radius is about 0.4 of its atom's shortest bond.", "The values with spin–orbit coupling rest on a further run, with no atom moved and the spins started along c. All the others leave it out.", "r²SCAN can give a metal moments that are too large, or that the real one lacks, and can choose the wrong order."], "caution": "Some of these results are doubtful; see the notes after them.", "values": {"magnetic_order": "antiferromagnetic", "kind_of_order_is_decided_in_this_method": false, "net_moment_μB_per_formula_unit": 0.0, "site_moments_μB": {"Ti": [0.81, -0.81]}, "with_spin_orbit": {"sizes_of_spin_moments_μB": {"Ti": 0.81}}, "without_it_on_the_same_k_points": {"sizes_of_spin_moments_μB": {"Ti": 0.83}}, "list_of_orders": [{"order": "parallel spins", "energy_meV_per_magnetic_atom": 0}, {"order": "spins opposed in none of the Ti–Ti pairs at 3.18 Å, none at 4.50 Å and all at 13.74 Å", "energy_meV_per_magnetic_atom": 3.8}, {"order": "the ground state's order (spins opposed in 1/4 of the Ti–Ti pairs at 3.18 Å, half at 4.50 Å and none at 13.74 Å)", "energy_meV_per_magnetic_atom": 22}, {"order": "spins opposed in half of the Ti–Ti pairs at 3.18 Å, half at 4.50 Å and none at 13.74 Å", "energy_meV_per_magnetic_atom": 54}, {"order": "spins opposed in all of the Ti–Ti pairs at 3.18 Å, none at 4.50 Å and all at 13.74 Å (0.6 μB on Ti)", "energy_meV_per_magnetic_atom": 135}]}, "structure": {"cell": {"a": 3.175, "b": 6.398, "c": 13.683}, "sites": [["Mg", "2m", 0, 0.2435, 0], ["Mg", "4u", 0, 0.2594, 0.2497], ["Ti", "2n", 0, 0.2263, 0.5], ["Au", "2s", 0.5, 0, 0.1282], ["Au", "2s", 0.5, 0, 0.3676], ["Au", "2t", 0.5, 0.5, 0.1194], ["Au", "2t", 0.5, 0.5, 0.386]], "relaxed_in": "r²SCAN", "starting_structure": "a calculated one from the Alexandria database"}, "ground_state": {"method": "r²SCAN", "program": "dft", "energy_above_hull_meV_per_atom": 15}, "notes_on_the_results": {"notes": ["By their coarse meshes of k-points, the list's energies can be several meV off.", "The crystal's relaxation began in space group P4/mmm with 8 atoms in the primitive cell, and didn't keep that symmetry.", "The magnetic order is undecided, since the lowest states are too close to rank with confidence. One of them has a net moment of 1.0 μB per formula unit, and the values are for another. Spins are parallel out to 3.17 Å, and opposed in all of the Ti–Ti pairs at 3.50 Å and in none at 4.30 Å. The spins form (010) layers 2.9 to 3.5 Å apart, two up and two down. In the usual tetragonal axes of the undistorted crystal, they are (100) layers.", "This is the lowest state found from nine collinear starts. The list's distances and energies, per Ti, are from rougher runs with fewer k-points, on the structure to which parallel spins first relaxed. With the two compared states relaxed and with the full k-points, this state lies 2.2 meV per Ti below parallel spins. The list leaves out further states, from +55 up.", "This order ends lower than in the list, after a relaxation that shifts atoms by up to 0.15 Å.", "Parallel spins gain 10.5 meV per Ti by a distortion that changes the crystal's symmetry, to which an opposed order led, and the comparison allows for that."]}}